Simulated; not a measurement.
{"formula": "Cs2GeSe3", "space_group": "C2/m", "property": "spin–orbit splittings at the band edges", "method": {"name": "r²SCAN with spin–orbit coupling", "program": "dft", "known_error": "In our tests on 11 semiconductors with no atom heavier than tellurium, r²SCAN's split-off energies were typically 5% under the measured ones (in Carrier and Wei, arXiv:cond-mat/0403409), while its gaps are usually too narrow, and its spin splittings have had only one test against measurement (Sakano et al., arXiv:1205.3005)."}, "notes": ["The bands, and so the gap, were made self-consistent with spin–orbit coupling, with no atom moved.", "The crystal has an inversion, which with time reversal keeps every level twofold, so no band's spins are split.", "Coordinates of k are in the reciprocal axes of the conventional cell.", "The remaining notes are on the crystal's structure and ground state.", "The gap in r²SCAN+rVV10 is typically 20 to 30% too narrow, by our tests."], "caution": "The crystal's structure or ground state is in some doubt; see the notes after the results.", "values": {"r²SCAN_gap_without_the_coupling_eV": 2.06, "r²SCAN_gap_with_the_coupling_eV": 2.05, "valence_top_at": "Γ", "conduction_bottom_at": "zone-boundary point k = (1, 0, −0.5)", "valence_spin_splitting_meV": 0, "valence_spin_splitting_coefficient_α_eV_Å": 0, "conduction_spin_splitting_meV": 0, "conduction_spin_splitting_coefficient_α_eV_Å": 0}, "structure": {"cell": {"a": 14.064, "b": 7.387, "c": 10.24, "beta": 123.51}, "sites": [["Cs", "4i", 0.0847, 0, 0.3615], ["Cs", "4i", 0.2992, 0, 0.1783], ["Ge", "4i", 0.3844, 0, 0.8168], ["Se", "4g", 0, 0.2584, 0], ["Se", "4i", 0.2052, 0, 0.7722], ["Se", "4i", 0.3941, 0, 0.6]], "relaxed_in": "r²SCAN+rVV10", "starting_structure": "a calculated one from the Open Quantum Materials Database"}, "ground_state": {"method": "r²SCAN+rVV10", "program": "dft", "energy_above_hull_meV_per_atom": 0, "magnetic_order": "none"}, "notes_on_the_results": {"notes": ["Without the coupling, neither edge is a threefold level that lies clear of the other bands, so no split-off energy is given.", "The remaining notes are on the crystal's structure and ground state.", "The crystal's relaxation began in space group P-1 with 12 atoms in the primitive cell, and ended within 0.03 Å of the higher symmetry of space group C2/m.", "Learned potentials relaxed some other structures of this formula and put them higher, and DFT didn't calculate them, so one may still be lower."]}, "run_times": {"this_property": ["r²SCAN single point (12 atoms, 3×3×3 k-mesh): 7 s on 4 vCPUs (AMD EPYC).", "r²SCAN single point (12 atoms, 100 k-points): 13 s on 16 vCPUs (Intel Xeon).", "r²SCAN single point with band energies, 2 runs (12 atoms, 3×3×3 k-mesh): 11 s (bands at 30 k-points) and 16 s (bands at 120 k-points) on 16 vCPUs (Intel Xeon).", "r²SCAN single point with band energies (12 atoms, 3×3×3 k-mesh, bands at 15 k-points): 9 s on 4 vCPUs (AMD EPYC).", "r²SCAN+SOC single point with band energies (12 atoms, 3×3×3 k-mesh, with a search for the band edges over many further k-points): 12 s on 16 vCPUs (AMD EPYC).", "Together these used 15 vCPU-minutes."]}}